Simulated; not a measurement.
{"formula": "CuMg5Cl12", "space_group": "C2/m", "property": "refractive index and optical absorption", "method": {"name": "r²SCAN+rVV10 by independent particles, moved to HSE06's gap, without excitons, local fields, phonons or spin–orbit coupling", "program": "dft", "known_error": "We have no test on magnets, and in our tests on 54 other crystals with direct gaps over 1.2 eV, it missed the refractive index measured below the gap by 3% on average."}, "notes": ["The onsets share the error of HSE06's gap. In our tests on 44 magnetic insulators of 3d metals, HSE06 missed the measured gap, mostly an edge of absorption, by 0.7 eV on average, and was usually too wide.", "Coordinates of k are in the reciprocal axes of the conventional cell.", "The remaining notes are on the crystal's structure and ground state.", "Without a U, the gap in r²SCAN+rVV10 of a compound with moments on an open d shell can be several times too narrow.", "r²SCAN+rVV10 can choose the wrong magnetic order, or give one to a crystal that really has none."], "caution": "Some of these results are doubtful; see the notes after them.", "structure": {"cell": {"a": 6.316, "b": 10.676, "c": 11.821, "beta": 80.67}, "sites": [["Cu", "2a", 0, 0, 0], ["Mg", "2d", 0, 0.5, 0.5], ["Mg", "4g", 0, 0.3382, 0], ["Mg", "4h", 0, 0.1667, 0.5], ["Cl", "4i", 0.203, 0, 0.3826], ["Cl", "4i", 0.3897, 0, 0.8756], ["Cl", "8j", 0.1189, 0.1587, 0.1122], ["Cl", "8j", 0.2032, 0.333, 0.3818]], "relaxed_in": "r²SCAN+rVV10", "starting_structure": "a calculated one from the Alexandria database"}, "values": {"refractive_index_at_long_wavelengths": 1.71, "electronic_permittivity": 2.91, "refractive_index_at_589_nm": 1.73, "refractive_index_at_589_nm_by_polarisation": {"at 46° from c": 1.68, "at 36° from a": 1.74, "along b": 1.77}, "birefringence_at_long_wavelengths": 0.072, "birefringence_at_589_nm": 0.088, "abbe_number": 31, "onset_of_direct_absorption_at_1_per_μm_eV": 2.76, "onset_above_band_gap_eV": 0.01, "onset_of_direct_absorption_at_10_per_μm_eV": 4.66, "direct_absorption_at_589_nm_per_μm": 0, "efficiency_of_an_ideal_solar_cell_0.5_μm_thick_by_direct_absorption_percent": 1.5}, "ground_state": {"method": "r²SCAN+rVV10", "program": "dft", "energy_above_hull_meV_per_atom": 15, "magnetic_order": "ferromagnetic", "kind_of_order_is_decided_in_this_method": false}, "notes_on_the_results": {"notes": ["Every transition is moved up by 2.00 eV, which makes the least direct gap 2.76 eV, as in HSE06. That is also its band gap, to within 0.02 eV. The calculated cell is nearly 3 copies of a smaller one, whose bands it folds together, so the least direct gap here may be an indirect gap of that smaller cell.", "The transition across r²SCAN+rVV10's least direct gap, at a point near k = (0, 0.49, 0.5) in this cell's folded zone, is forbidden or nearly so: its Kane energy 2|p|²/m is under 0.01 eV. No transition at that point up to 3.0 eV higher has a mean Kane energy of 1 eV.", "Some polarisation reaches 1 per μm at 2.76 eV, and each has done so by 8.25 eV. But they don't all reach it at once until 8.50 eV.", "Up to 10 eV, the mean ε₂, smoothed by 0.1 eV, has peaks of 0.53 at 4.2 eV, 0.59 at 4.7 eV, 0.48 at 5.9 eV and 0.28 at 6.6 eV.", "Sunlight (AM1.5G) offers 3.5 mA/cm² above the band gap of 2.75 eV, of which a film 500 nm thick on a mirror, with no reflection at its front, absorbs 0.7. With only the radiative loss of a perfect absorber with that gap, a film's efficiency would be 1.5%. That is as uncertain as the absorption near the edge.", "The shift exceeds the gap that it corrects, so the strength of the absorption near the edge is uncertain. Where that absorption is strong, the index is uncertain too, even at long wavelengths. In a magnet one shift for all transitions is crude, and those within an ion's own shell, which colour many such crystals, are missing. Local fields would lower the index and the absorption most for light polarised perpendicular to its layers. In our tests on four layered semiconductors, that index less the one within the layers was 0.2 to 0.6 too high, so a large birefringence may be half the real one, and a small one many times too small or of the wrong sign.", "The remaining notes are on the crystal's structure and ground state.", "The crystal's relaxation moved far from the starting structure.", "The magnetic order is undecided, since the lowest states are too close to rank with confidence."]}, "run_times": {"this_property": ["HSE06 single point with band energies (18 atoms, 24 k-points, bands at 7 k-points, spin-polarised): 45 s on 16 vCPUs (AMD EPYC).", "r²SCAN+rVV10 single point with independent-particle optics (18 atoms, 108 k-points, 151 bands, k·p interpolation between the k-points, spin-polarised): 75 s on 16 vCPUs (Intel Xeon).", "r²SCAN+rVV10 single point with independent-particle optics (18 atoms, 108 k-points, 1 k-point for the optics, 26 empty bands, spin-polarised): 2.1 min on 16 vCPUs (Intel Xeon).", "Together these used 65 vCPU-minutes."]}}